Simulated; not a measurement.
{"formula": "Cs3Fe2F9", "space_group": "P6_3/mmc", "property": "electric field gradients and quadrupole couplings", "method": {"name": "r²SCAN+U (U = 2.5 eV on Fe)", "program": "dft", "known_error": "In our tests on 74 crystals, none a known magnet or with a U, 83 quadrupole couplings lay typically 10% from the measured ones, but small ones can be far off, and in four salts with nearly degenerate d orbitals Fe's Mössbauer splittings were mostly 1.6 to 3 times too large."}, "notes": ["The gradients are for atoms at rest. Vzz is the tensor's principal value of largest size. A coupling is the size of eQVzz/h, for the isotope's tabulated quadrupole moment Q (Stone, IAEA, INDC(NDS)-0833, 2021). A site's number counts its element's sites in the structure's order.", "The gradients are those of the magnetic state, whose order, uneven filling of the orbitals or slight distortion can give a site a gradient or an asymmetry that the structure's symmetry forbids. Where it makes a site's atoms differ, the largest is given. An NQR line leaves out the hyperfine field of that order, which would split it.", "The remaining notes are on the crystal's structure and ground state.", "In our tests on five chlorides and bromides, the gap in r²SCAN with a U was up to 1.5 eV too narrow. We have tested no fluoride, whose gap may be several eV too narrow.", "r²SCAN+U can choose the wrong magnetic order, or give one to a crystal that really has none."], "caution": "The crystal's structure or ground state is in some doubt; see the notes after the results.", "structure": {"cell": {"a": 6.341, "c": 14.754}, "sites": [["Cs", "2c", "1/3", "2/3", 0.25], ["Cs", "4f", "1/3", "2/3", 0.5688], ["Fe", "4e", 0, 0, 0.1513], ["F", "6h", 0.867, 0.734, 0.25], ["F", "12k", 0.151, 0.302, 0.093]], "relaxed_in": "r²SCAN+U (U = 2.5 eV on Fe)", "starting_structure": "a measured one from the Crystallography Open Database"}, "values": {"sites": {"Cs1": {"Vzz_1e21_V_per_m2": -3.06, "asymmetry": 0.0, "Vzz_axis": "along c", "isotope": "133Cs", "quadrupole_coupling_size_MHz": 0.254, "highest_NQR_line_MHz": 0.054}, "Cs2": {"Vzz_1e21_V_per_m2": 2.95, "asymmetry": 0.0, "Vzz_axis": "along c", "isotope": "133Cs", "quadrupole_coupling_size_MHz": 0.244, "highest_NQR_line_MHz": 0.052}, "Fe": {"Vzz_1e21_V_per_m2": 2.32, "asymmetry": 0.0}, "F1": {"Vzz_1e21_V_per_m2": -6.06, "asymmetry": 0.19}, "F2": {"Vzz_1e21_V_per_m2": 6.76, "asymmetry": 0.19}}}, "ground_state": {"method": "r²SCAN+U", "program": "dft", "energy_above_hull_meV_per_atom": 0, "magnetic_order": "antiferromagnetic", "kind_of_order_is_decided_in_this_method": false}, "notes_on_the_results": {"notes": ["The remaining notes are on the crystal's structure and ground state.", "The magnetic order is undecided, since the lowest states are too close to rank with confidence."]}, "run_times": {"this_property": ["r²SCAN+U single point with electric field gradients (28 atoms, 108 k-points, spin-polarised): 63 s on 16 vCPUs (AMD EPYC)."]}}